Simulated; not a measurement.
{"formula": "CrF3·2H2O", "space_group": "P2_1/c", "property": "refractive index and optical absorption", "method": {"name": "r²SCAN+U+rVV10 by independent particles, moved to HSE06's gap, without excitons, local fields, phonons or spin–orbit coupling", "program": "dft", "known_error": "We have no test on magnets, and in our tests on 54 other crystals with direct gaps over 1.2 eV, it missed the refractive index measured below the gap by 3% on average."}, "notes": ["In a magnet one shift for all transitions is crude, and those within an ion's own shell, which colour many such crystals, are missing. Local fields would lower the index and the absorption most for light polarised perpendicular to its chains.", "The onsets share the error of HSE06's gap. In our tests on 44 magnetic insulators of 3d metals, HSE06 missed the measured gap, mostly an edge of absorption, by 0.7 eV on average, and was usually too wide.", "Coordinates of k are in the reciprocal axes of the conventional cell.", "The remaining notes are on the crystal's structure and ground state.", "In our tests on five chlorides and bromides, the gap in r²SCAN with a U was up to 1.5 eV too narrow. We have tested no fluoride, whose gap may be several eV too narrow.", "r²SCAN+U+rVV10 can choose the wrong magnetic order, or give one to a crystal that really has none."], "values": {"refractive_index_at_long_wavelengths": 1.53, "electronic_permittivity": 2.35, "refractive_index_at_589_nm": 1.54, "refractive_index_at_589_nm_by_polarisation": {"at 37° from a": 1.51, "along b": 1.56, "at 19° from c": 1.57}, "birefringence_at_long_wavelengths": 0.056, "birefringence_at_589_nm": 0.057, "abbe_number": 67, "onset_of_direct_absorption_at_1_per_μm_eV": 6.15, "onset_above_band_gap_eV": 0.67, "onset_of_direct_absorption_at_10_per_μm_eV": 6.98, "direct_absorption_at_589_nm_per_μm": 0, "efficiency_of_an_ideal_solar_cell_0.5_μm_thick_by_direct_absorption_percent": 0.0}, "structure": {"cell": {"a": 5.312, "b": 9.62, "c": 7.029, "beta": 108.09}, "sites": [["Cr", "2a", 0, 0, 0], ["Cr", "2d", 0.5, 0, 0.5], ["O", "4e", 0.1218, 0.1624, 0.8788], ["O", "4e", 0.2476, 0.6277, 0.0677], ["H", "4e", 0.2249, 0.1454, 0.7858], ["H", "4e", 0.2232, 0.2319, 0.9761], ["H", "4e", 0.2518, 0.6292, 0.2093], ["H", "4e", 0.2571, 0.7251, 0.0257], ["F", "4e", 0.2561, 0.6165, 0.4427], ["F", "4e", 0.2365, 0.0527, 0.2557], ["F", "4e", 0.3903, 0.1497, 0.6303]], "relaxed_in": "r²SCAN+U+rVV10 (U = 1 eV on Cr)", "starting_structure": "a guess, made by putting other elements into another crystal's structure, and relaxing or resizing it with learned potentials"}, "ground_state": {"method": "r²SCAN+U+rVV10", "program": "dft", "energy_above_hull_meV_per_atom": 0, "magnetic_order": "antiferromagnetic"}, "notes_on_the_results": {"notes": ["Every transition is moved up by 1.76 eV, which makes the least direct gap 5.51 eV, as in HSE06. The band gap in HSE06 is 5.48 eV, and without phonons nothing is absorbed between the two.", "The transition across r²SCAN+U+rVV10's least direct gap, at the zone-boundary point k = (0.5, 0.5, −0.5), is forbidden or nearly so: its Kane energy 2|p|²/m is under 0.01 eV. No transition at that point up to 3.0 eV higher has a mean Kane energy of 1 eV.", "Direct absorption that is under 1 per μm, but can still matter in a thick piece, begins at the least direct gap of 5.51 eV.", "Some polarisation reaches 1 per μm at 5.70 eV, and each has done so by 6.22 eV. But they don't all reach it at once until 6.63 eV.", "Up to 13 eV, the mean ε₂, smoothed by 0.1 eV, has 5 peaks, of which the lowest in energy and the most prominent are 1.0 at 7.9 eV, 2.7 at 9.4 eV, 2.5 at 10.3 eV and 2.3 at 10.9 eV."]}, "run_times": {"this_property": ["HSE06 single point with band energies (40 atoms, 18 k-points, bands at 10 k-points, spin-polarised): 87 s on 16 vCPUs (Intel Xeon).", "r²SCAN+U+rVV10 single point with independent-particle optics (40 atoms, 120 k-points, 60-point k-mesh for the optics, 211 bands, k·p interpolation between the k-points, spin-polarised): 2.6 min on 16 vCPUs (Intel Xeon).", "r²SCAN+U+rVV10 single point with independent-particle optics (40 atoms, 120 k-points, 1 k-point for the optics, 78 empty bands, spin-polarised): 2.0 min on 16 vCPUs (Intel Xeon).", "Together these used 98 vCPU-minutes."]}}